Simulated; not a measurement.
{"formula": "Ca2Fe2Si2C", "space_group": "C2/m", "property": "relaxed structure and formation energy", "method": {"name": "r²SCAN", "program": "dft", "known_error": "On magnetic metals in our tests, it missed measured formation enthalpies by 0.08 eV per atom and volumes by 2% on average. Its competing phases and elements may have used one too. Put on one zero, their energies agreed within 0.13 meV per atom in nine of ten, but about one magnetic run in fifty ended in another state."}, "notes": ["A learned potential took the relaxation's first steps, and DFT finished it. No distortion of lower symmetry was looked for, except any that an order of spins or orbitals brings, so the crystal may be unstable against one.", "The hull is built from a list of measured and predicted phases of these elements, in the same method. Most of those were relaxed by a learned potential and then loosely by DFT, which in a few left the potential's cell as it was.", "In our tests the cohesive energies of 22 transition metals missed by 0.4 eV per atom on average, and a compound carries its elements' errors in proportion.", "The states at the Fermi level are averaged over about 0.1 eV.", "Our list of phases has no other structure of this formula, so none was compared.", "r²SCAN puts the magnetic metals Cr, Fe and Co too low in energy beside many of their compounds, so one that has been made can seem unstable, most of all where that element is among its competing phases. In our tests, the formation energies of CoSb, Co₂P, Zr₂Co, HfCo₂, FeGe, FeSi and Cr₃Si lay about 0.1 to 0.2 eV per atom above measured ones, but those of Pt's alloys with Cr or Fe (CrPt₃, FePt, FePt₃ and Fe₃Pt) lay about as far below.", "r²SCAN can give a metal moments that are too large, or that the real one lacks, and can choose the wrong order."], "values": {"formation_energy_eV_per_atom": -0.317, "energy_above_hull_meV_per_atom": 65, "cohesive_energy_eV_per_atom": 4.67, "band_gap_eV": 0.0, "states_at_fermi_level_per_eV_per_atom": 0.55, "unenhanced_sommerfeld_coefficient_mJ_per_K2_per_mol_of_atoms": 1.29, "density_g_per_cm3": 3.85, "volume_Å3_per_atom": 16.02, "magnetic_order": "antiferromagnetic", "kind_of_order_is_decided_in_this_method": true, "net_moment_μB_per_formula_unit": 0.0, "dimensions_of_bonding": 3, "is_polar": false, "nearest_neighbours_Å": {"Fe–C": 1.77, "Fe–Si": 2.3, "Ca–C": 2.62}, "neighbours": {"Ca": "2 C at 2.62 Å (99° apart), 5 Si (1 at 3.02, 2 at 3.06 and 2 at 3.15 Å) and 6 Fe at 3.03 to 3.28 Å [1 more Si at 3.45 Å]", "Fe": "1 C at 1.77 Å, 3 Si (1 at 2.30 and 2 at 2.31 Å), 2 Fe at 2.92 Å and 6 Ca at 3.03 to 3.28 Å", "Si": "3 Fe (1 at 2.30 and 2 at 2.31 Å), 1 Si at 2.79 Å and 5 Ca (1 at 3.02, 2 at 3.06 and 2 at 3.15 Å) [1 more Ca at 3.45 Å]", "C": "2 Fe at 1.77 Å (180° apart) and 4 Ca at 2.62 Å [CFe₂Ca₄ octahedron, uneven bonds, angles 81 to 99°]"}, "shortest_distances_of_other_pairs_Å": {"Ca–Ca": 3.41}, "lowest_mixture_of_other_formulas": [{"formula": "CaSi", "space_group": "Cmcm", "share_of_atoms": 0.381, "formation_energy_eV_per_atom": -0.609, "structure_is_from": "the Materials Project"}, {"formula": "Fe3Si", "space_group": "Pm-3n", "share_of_atoms": 0.381, "formation_energy_eV_per_atom": -0.217, "structure_is_from": "our own calculations"}, {"formula": "Ca2C3", "space_group": "C2/m", "share_of_atoms": 0.238, "formation_energy_eV_per_atom": -0.28, "structure_is_from": "our own calculations"}], "energy_above_that_mixture_meV_per_atom": 65}, "structure": {"cell": {"a": 10.678, "b": 3.975, "c": 6.981, "beta": 130.8}, "sites": [["Ca", "4i", 0.4351, 0, 0.7029], ["Fe", "4i", 0.1976, 0, 0.0886], ["Si", "4i", 0.1631, 0, 0.7273], ["C", "2a", 0, 0, 0]], "relaxed_in": "r²SCAN", "before_relaxation": {"source": "a calculated one, made by putting other elements into a structure from the Materials Project or the Crystallography Open Database and relaxing it with the learned potential PET-OMat", "space_group": "C2/m", "cell": {"a": 10.648, "b": 3.989, "c": 6.967, "beta": 130.59}, "sites": [["Ca", "4i", 0.4351, 0, 0.7012], ["Fe", "4i", 0.198, 0, 0.0886], ["Si", "4i", 0.1644, 0, 0.7291], ["C", "2a", 0, 0, 0]]}}, "notes_on_the_results": {"notes": ["The formation energy is relative to fcc Ca, ferromagnetic bcc Fe, diamond Si and graphite.", "The Fe₃Si in the mixture lies 15 meV per atom below a measured form, which is in space group Fm-3m (COD 9015475).", "The relaxed crystal is itself among the listed phases, one from OQMD."]}, "run_times": {"relaxation_and_ground_state": ["The learned potential PET-OMat, first guess at the structure, which DFT may not use (7 atoms): 9 s on 4 vCPUs (Intel Xeon).", "r²SCAN single point, 14 runs (7 atoms): from 7 s (320 k-points, light settings) to 36 s (288 k-points, spin-polarised, light settings) on 4 vCPUs, summing to 4.7 min.", "r²SCAN single point, 19 runs (spin-polarised): from 8 s (14 atoms, 150 k-points, light settings) to 29 s (7 atoms, 756 k-points) on 16 vCPUs (AMD EPYC), summing to 4.5 min.", "r²SCAN relaxation, 5 runs (7 atoms): from 10 s (360 k-points, 7 steps) to 51 s (375 k-points, spin-polarised, 11 steps) on 16 vCPUs (AMD EPYC), summing to 2.2 min.", "r²SCAN single point with band energies (7 atoms, 756 k-points, bands at 514 k-points, spin-polarised): 42 s on 16 vCPUs (AMD EPYC).", "Together these used 2.3 vCPU-hours."]}}